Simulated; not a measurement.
{"formula": "HfZrInC", "space_group": "R3m", "property": "optical response and colour of a metal", "method": {"name": "r²SCAN", "program": "dft", "known_error": "In our tests on 21 metals, its reflectance near 633 nm missed the measured one by 4 percentage points in the median, but by 19 to 28 in copper, TiN and AuAl₂, and in an earlier test by 38 in VN."}, "notes": ["The spectrum is that of independent particles, without local fields or spin–orbit coupling. The free electrons' damping isn't calculated, but taken as 0.1 eV. The transitions between bands are smeared by 0.1 eV, and their lifetimes, which would smooth peaks and dips, are left out.", "A reflectance is a flat surface's at normal incidence, and the colour is that of its mirror reflection in daylight. They and ε are means over polarisations. The film is free-standing and has that mean ε, and the sunlight is AM1.5G. The sphere is far smaller than the wavelength, and a value for a range is a mean over photon energy.", "The lowest plasmon is taken as the first energy at which ε₁ rises through zero with an ε₂ under 2, or under 5 if that zero is sharp. The strongest peak of energy loss can lie far higher. Over 8 eV ε₁ often grazes zero, so the plasmon can be many eV wide, and another zero could have counted. Its energy hasn't been tested against measurement."], "values": {"unscreened_plasma_energy_of_free_electrons_eV": 3.83, "least_unscreened_plasma_energy_over_polarisations_eV": 1.44, "polarisation_of_plasmon_and_onset": "across c", "lowest_plasmon_eV": 15.22, "interband_onset_eV": null, "reflectance_percent": {"450 nm": 43, "550 nm": 44, "633 nm": 46, "650 nm": 47}, "permittivity_at_633_nm": {"ε1": 5.3, "ε2": 16}, "interband_ε2": {"0.5 eV": 34, "0.75 eV": 30, "1 eV": 27, "1.25 eV": 19, "1.5 eV": 15, "2 eV": 15, "3 eV": 14, "5 eV": 8.9}, "colour_CIELAB": {"L*": 73, "a*": 1, "b*": 1, "C*": 2}, "sunlight_absorbed_by_an_opaque_piece_percent": 49, "daylight_through_a_10_nm_film_percent": 29, "width_of_hyperbolic_range_eV": 0.08, "absorption_of_a_small_sphere_in_water_um2_per_um3": {"400 to 700 nm": 14, "700 to 1350 nm": 6.4}, "mean_interband_ε2_from_800_to_2500_nm": 24}, "structure": {"cell": {"a": 3.329, "c": 22.496}, "sites": [["Hf", "3a", 0, 0, 0], ["Zr", "3a", 0, 0, 0.2237], ["In", "3a", 0, 0, 0.4448], ["C", "3a", 0, 0, 0.6148]], "relaxed_in": "r²SCAN", "starting_structure": "a calculated one from the Alexandria database"}, "ground_state": {"method": "r²SCAN", "program": "dft", "energy_above_hull_meV_per_atom": 21, "magnetic_order": "none"}, "notes_on_the_results": {"notes": ["The free electrons' plasma energy is 3.83 eV (4.6 across c and 1.4 along c). The plasmon is given for light polarised across c, where the crystal conducts best. That polarisation's ε₁ first rises through zero at 1.59 eV, but with an ε₂ of 14 that is too damped to count as a plasmon. The lowest zero that is sharp, or has little loss, is the plasmon at 15.22 eV.", "Up to 8 eV, the mean ε₂ of the transitions between bands has a local peak of 33 at 0.5 eV. For light polarised across c, the ε₂ of the transitions between bands is already over 1 at 0.3 eV, the lowest energy that is looked at, so no onset is given. A clear window, in which it stays under 1 just above the plasmon, is looked for only where the plasmon lies under 5 eV.", "At 633 nm, depending on the polarisation, it reflects 45% across c and 49% along c, a contrast of 3 points by the unrounded values.", "The absorption of a small sphere of it in water has no strong, clear peak between 0.5 and 5 eV, but rises to 52 μm² per μm³ by 5 eV. The sphere's plasmon needs ε₁ near −3.5 and a small ε₂.", "From 0.3 eV, the lowest energy that is looked at, to 0.38 eV the crystal is hyperbolic: ε₁ is negative for one polarisation and positive for another, and in both larger in size than ε₂. The loss matters least at 0.30 eV, where ε is −140 + 90i across c and 23 + 14i along c. Its upper end is set by the negative ε₁, and just beyond it ε is −72 + 76i across c."]}, "run_times": {"this_property": ["r²SCAN single point with independent-particle optics (4 atoms, 1,024 k-points, 60 bands, k·p interpolation between the k-points): 84 s on 4 vCPUs (Intel Xeon)."]}}